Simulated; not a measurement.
{"property": "adsorption energy", "adsorbate": "InMe3", "adsorbate_name": "trimethylindium", "adsorbate_formula": "C3H9In", "surface": "W(110), with half a layer of O in threefold hollows (2×1)", "series": ["Adsorption of the compounds MMe3 on W(110), with half a layer of O in threefold hollows (2×1), changing the central atom M", "Adsorption of InMe3 on metals with adsorbed O, changing the metal, with its usual cover of O"], "definition": "The energy of the slab with one adsorbate, less those of the relaxed clean slab and the free adsorbate, so that a negative one means binding. It has no zero-point, thermal or spin–orbit term.", "method": "Plane-wave PAW DFT, with a dipole correction and Gaussian smearing of 0.2 eV, extrapolated to none. r²SCAN+rVV10 relaxed the slabs at a cutoff of 570 eV with a Γ-centred 3×3 mesh. rev-vdW-DF2 and vdW-DF2 each relaxed the lowest structure and its references again, with no search of its own (so a looser form may be lower in it) and with the slab scaled to its own lattice, at 510 eV (570 for vdW-DF2). The free adsorbate is in a box, at Γ with 0.01 eV of smearing, relaxed from a conformer that the learned potential OrbMol chose. The DFT code's cutoffs are the middle of a smooth edge, and its single points have its search for lower electronic states. The slab's runs have no spin.", "slab": "The slab was cut from the bulk crystal, with 4 atomic layers. The lowest 2 are held at the bulk's places. Its cell has 64 W and 8 O, and one adsorbate on one side, which is 0.88 per nm².", "search": "The learned potential PET-MAD with D3 and another learned potential proposed poses from 240 starts and 48 further moves. DFT took a few steps in 12 trials, and went on to relax 6. The search was for the whole molecule, and didn't look for its reactions, whose products may lie much lower. Starts were put in contact, so a barrier may lie between the gas and a structure here.", "known_errors": "This sort of face wasn't checked against measurements. On others r²SCAN+rVV10 mostly bound small adsorbates too strongly, with mean errors of 23% for atoms, radicals and CO on bare metals, 31% for other molecules there and 41% on bare conducting compounds. Against the RPA on its own structures, on Cu, Ru, Mo and TiN, r²SCAN+rVV10 bound molecules more strongly by 0.42 eV on average (44%, in 38 cases), and atoms and radicals by 0.45 eV (12%, in 17). rev-vdW-DF2 did so by 21% and 13%. In 70 random cases, two searches that were at least as thorough as this one differed by over 0.05 eV in five (by up to 1.2 eV, or about 50%), and in a sixth only one of them found a minimum with the molecule whole. So a lower structure is missed in a few per cent or more. In 25 cases, 1.3 to 2 times the area moved the energy by 0.02 eV on average (1%), and 0.19 at most. On ten metallic faces two more held layers moved CO's and O's energies by 0.06 eV on average (2%), and by 0.13 at most.", "adsorption_energy_eV": {"r²SCAN+rVV10": -0.92, "rev-vdW-DF2": -0.71, "vdW-DF2": -0.69}, "agreement": "The 3 functionals agree on the sign. They span 0.23 eV, or 25% of r²SCAN+rVV10's value.", "lower_product_from_another_start": {"about": "So in r²SCAN+rVV10 the whole adsorbate is at best metastable. The barrier to this wasn't calculated and may be high, and other products may lie lower.", "binding": "It is split into CH3In (bonded to the surface's W) and 2 × CH3 (bonded to the surface's W). Within the adsorbate 2 In–C bonds opened.", "energy_from_the_same_zero_eV": {"r²SCAN+rVV10": -2.44, "rev-vdW-DF2": -2.13, "vdW-DF2": -1.07}}, "log10_of_the_desorption_rate_per_s": {"about": "Only an estimate, which takes the binding energy for the barrier. Its prefactor of 1e16 per second is assumed, and could be off by two or three powers of ten. Each 0.1 eV of error in the energy is about another, and r²SCAN+rVV10 mostly binds too strongly, so the true rate is probably higher, and may lie outside the range. A reaction may come first.", "150 °C": {"r²SCAN+rVV10": 5, "range_over_the_functionals": [5, 8]}, "300 °C": {"r²SCAN+rVV10": 8, "range_over_the_functionals": [8, 10]}}, "in_r²SCAN+rVV10": {"geometry": {"about": "A bond here is a distance within 0.4 Å of the sum of two covalent radii, or 0.3 Å with H.", "binding": "Its In is bonded to 1 O of the surface.", "bonds_to_the_surface": {"adsorbate In (which had bonds to 3 C) to surface O (which had bonds to 3 W)": {"ang": [2.45], "bond_index_ICOBI": [0.23]}}, "height_of_its_lowest_C_over_the_outermost_O_ang": 2.07, "its_most_changed_bonds_free_and_adsorbed_ang": {"In–C": [[2.169, 2.208], [2.169, 2.177], [2.169, 2.168]], "C–H": [[1.09, 1.11], [1.089, 1.093], [1.092, 1.094], [1.089, 1.09]]}, "angles_free_and_adsorbed_deg": {"at its bonded In": [[119.3, 120.0, 120.7], [113.2, 118.9, 126.5]]}, "largest_move_in_the_slab_but_for_H_ang": {"O": 0.05}, "shortest_distance_to_its_periodic_images_ang": 5.56}, "parts_of_the_energy_eV": {"straining_the_slab": 0.04, "straining_the_adsorbate": 0.07, "between_its_periodic_images_without_the_slab": 0.0, "joining_the_two_in_those_shapes": -1.03}, "rVV10's_term_within_the_whole_eV": -0.51, "bader_charges_e": {"net_on_the_adsorbate's_atoms": 0.02, "at_its_closest_bonds_before_and_after": {"adsorbate In (which had bonds to 3 C)": [1.23, 1.29], "surface O (which had bonds to 3 W)": [-1.14, -1.21]}}, "dipole_of_the_free_adsorbate_debye": 0.01, "work_function_clean_and_covered_eV": [5.13, 5.01], "structure": {"about": "In Å, from the slab's nearest atom, with z along the outward normal.", "cell_ang": [[10.951, 0.0, 0.0], [-3.65, 10.325, 0.0], [0.0, 0.0, 29.0]], "adsorbate": ["In 1.64 -1.57 3.53", "C 3.49 -0.53 3.95", "H 4.34 -1.13 3.64", "H 3.60 -0.30 5.01", "H 3.50 0.41 3.40", "C -0.21 -0.40 3.23", "H -0.04 0.68 3.30", "H -1.02 -0.69 3.91", "H -0.59 -0.63 2.22", "C 1.27 -3.70 3.78", "H 0.50 -4.04 3.07", "H 2.17 -4.29 3.62", "H 0.89 -3.90 4.78"], "nearest_atoms_of_the_slab": ["W 0.00 0.00 0.00", "O 2.34 -1.75 1.19", "O 1.49 0.86 1.16", "O 3.27 -4.33 1.17", "O -3.12 -1.75 1.16", "W -2.62 -0.10 0.02", "W -1.70 -2.69 0.02", "O -2.21 -4.33 1.16", "W 0.91 -2.59 -0.05", "W 2.87 -0.09 0.01", "O 0.54 3.42 1.16", "W -0.79 -5.26 0.02", "W 1.84 -5.15 -0.03", "O -4.03 0.83 1.16", "O -1.30 -6.91 1.16"]}}, "as_the_other_functionals_relaxed_it": {"rev-vdW-DF2": {"lattice_longer_by_percent": 0.3, "binding": "Its In is near enough to the surface's O for a long or partial bond.", "distance_from_its_In_to_O_ang": 2.54}, "vdW-DF2": {"lattice_longer_by_percent": 2.7, "binding": "Its In is near enough to the surface's O for a long or partial bond.", "distance_from_its_In_to_O_ang": 2.67}}, "orbital_levels_from_the_vacuum_eV": {"about": "An empty level within 1.2 eV of the vacuum is left out.", "r²SCAN+rVV10": {"free_adsorbate": {"highest_filled": -6.04, "lowest_empty": -1.29}}}, "runs_below": "They are those on the slab with its adsorbate, and any that ran out of memory. The references' had like inputs, and are left out with their warnings. The first steps were stopped after six on purpose, which the DFT code can call a failure.", "run_times": ["relaxations with a learned potential, and not DFT (85 atoms): 31 s on one shared H100.", "search for poses with the learned potential PET-MAD-S 1.6.0 and D3 (85 atoms): 516 s on 16 vCPUs (Intel Xeon).", "r²SCAN+rVV10 first steps from several poses in the DFT code, 4 runs (85 atoms): 1,225 to 2,178 s each on 8 vCPUs (AMD EPYC, Intel Xeon).", "r²SCAN+rVV10 relaxation, 6 runs (85 atoms): 1,130 to 2,426 s each on 8 vCPUs (AMD EPYC).", "r²SCAN+rVV10 single point, 5 runs (85 atoms): 188 to 941 s each on 16 vCPUs (AMD EPYC, Intel Xeon).", "run in the DFT code that needed more memory, 3 runs: 100 to 581 s each on 8 vCPUs (AMD EPYC, Intel Xeon).", "rev-vdW-DF2 relaxation, 2 runs (85 atoms): 489 to 914 s each on 8 vCPUs (AMD EPYC).", "rev-vdW-DF2 single point, 2 runs (85 atoms): 51 to 55 s each on 16 vCPUs (AMD EPYC).", "vdW-DF2 relaxation, 2 runs (85 atoms): 763 to 3,168 s each on 16 vCPUs (AMD EPYC, Intel Xeon).", "vdW-DF2 single point, 2 runs (85 atoms): 77 to 97 s each on 16 vCPUs (AMD EPYC)."]}